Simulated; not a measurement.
{"formula": "TaVGe4", "space_group": "C2/m", "property": "Bader charges", "method": {"name": "r²SCAN, with Bader's analysis of the density", "program": "our DFT code", "known_error": "In our tests on over 100 crystals, our DFT code's and VASP's mean charges of an element differed by 0.01 e in the median, and by about 0.3 e at most, in perchlorates, where our DFT code's match a calculation with all the electrons."}, "notes": ["A Bader charge is not an oxidation state: in a salt it's usually smaller, and in an alloy it also counts how the atoms share the space.", "Our own script averages the atoms' charges, and gives any maximum of the density on a bond between two like atoms of a non-metal or metalloid to those atoms.", "Electrons between the atoms, as in an electride, count as an atom's unless the density has a maximum there.", "The values leave out spin–orbit coupling."], "values": {"mean_charges_e": {"Ta": 0.99, "V": 0.95, "Ge": -0.49}, "mean_basin_volumes_Å3": {"Ta": 14.7, "V": 10.8, "Ge": 16.6}}, "structure": {"cell": {"a": 8.973, "b": 3.321, "c": 6.643, "beta": 111.7}, "sites": [["Ta", "2a", 0, 0, 0], ["V", "2c", 0, 0, 0.5], ["Ge", "4i", 0.3377, 0, 0.1781], ["Ge", "4i", 0.3387, 0, 0.6603]], "relaxed_in": "r²SCAN", "starting_structure": "a calculated one from the Alexandria database"}, "ground_state": {"method": "r²SCAN", "program": "our DFT code", "energy_above_hull_meV_per_atom": 137, "magnetic_order": "none"}, "run_times": {"this_property": ["Our DFT code, r²SCAN single point with Bader charges (6 atoms, 972 k-points): 32 s on 4 vCPUs (AMD EPYC)."]}}